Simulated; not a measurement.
{"formula": "Sr3ScRu2O9", "space_group": "P-3m1", "property": "Bader charges", "method": {"name": "r²SCAN, with Bader's analysis of the density", "program": "our DFT code", "known_error": "In our tests on over 100 crystals, our DFT code's and VASP's mean charges of an element differed by 0.01 e in the median, and by about 0.3 e at most, in perchlorates, where our DFT code's match a calculation with all the electrons."}, "notes": ["Sites are numbered by element in the order of the structure's list, and are given only where an element's atoms differ by 0.05 e or more.", "A Bader charge is not an oxidation state: in a salt it's usually smaller, and in an alloy it also counts how the atoms share the space.", "Our own script averages the atoms' charges, and gives any maximum of the density on a bond between two like atoms of a non-metal or metalloid to those atoms.", "Electrons between the atoms, as in an electride, count as an atom's unless the density has a maximum there.", "The remaining notes are on the crystal's structure and ground state.", "Without a U, r²SCAN can turn an insulating oxide or halide with moments into a metal.", "r²SCAN can give a metal moments that are too large, or that the real one lacks, and can choose the wrong order."], "caution": "The crystal's structure or ground state is in some doubt; see the notes after the results.", "structure": {"cell": {"a": 5.617, "c": 6.888}, "sites": [["Sr", "1a", 0, 0, 0], ["Sr", "2d", "1/3", "2/3", 0.3324], ["Sc", "1b", 0, 0, 0.5], ["Ru", "2d", "1/3", "2/3", 0.834], ["O", "3e", 0.5, 0, 0], ["O", "6i", 0.1714, 0.8286, 0.6735]], "relaxed_in": "r²SCAN", "starting_structure": "a calculated one from the Alexandria database"}, "values": {"mean_charges_e": {"Sr": 1.64, "Sc": 2.06, "Ru": 2.0, "O": -1.22}, "charges_of_unlike_sites_e": {"O1": -1.18, "O2": -1.24}, "mean_basin_volumes_Å3": {"Sr": 16.1, "Sc": 7.8, "Ru": 9.8, "O": 12.5}}, "ground_state": {"method": "r²SCAN", "program": "our DFT code", "energy_above_hull_meV_per_atom": 9, "magnetic_order": "antiferromagnetic"}, "notes_on_the_results": {"notes": ["The remaining notes are on the crystal's structure and ground state.", "The crystal lies 9 meV per atom above another structure of this formula, one built by analogy with a form of Sr₃CaRu₂O₉, in space group P2_1/c.", "The Ru ions lie on a symmetry axis and, by a rough count from the net moment, may have their d level partly filled, and no run started from a Jahn–Teller distortion that alternates from ion to ion. So r²SCAN could have missed a gap that needs such a distortion, or an order of the orbitals or charges.", "The ground state leaves out spin–orbit coupling, which is strong on Ru, and can change or remove the moments, and with them the order and any gap."]}, "run_times": {"this_property": ["Our DFT code, r²SCAN single point with Bader charges (30 atoms, 576 k-points, spin-polarised): 50 s on 16 vCPUs (AMD EPYC)."]}}